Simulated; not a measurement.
{"formula": "SnTe2", "space_group": "P-3m1", "property": "electron–phonon coupling and superconductivity", "method": {"name": "An attempt at harmonic phonons and their coupling to the electrons by linear response in r²SCAN, without spin–orbit coupling, and then at the isotropic Eliashberg equations, with an assumed μ* of 0.13, the conventional value (arXiv:cond-mat/9604124), which we take at the phonons' root mean square energy", "program": "dft"}, "notes": ["The second relaxation and the linear response have no dispersion forces."], "caution": "Some of these results are doubtful; see the notes after them.", "structure": {"cell": {"a": 4.14, "c": 6.513}, "sites": [["Sn", "1a", 0, 0, 0], ["Te", "2d", "1/3", "2/3", 0.2678]], "relaxed_in": "r²SCAN+rVV10", "starting_structure": "a calculated one from the Alexandria database"}, "values": {"electron_phonon_coupling_lambda": null, "superconducting_temperature_K": null}, "ground_state": {"method": "r²SCAN+rVV10", "program": "dft", "energy_above_hull_meV_per_atom": 50, "magnetic_order": "none"}, "notes_on_the_results": {"notes": ["No value is given. It is a semimetal or a poor metal, with a plasma energy of 1.5 eV in r²SCAN, whose few carriers depend too much on the functional and the mesh.", "The run's numbers follow all the same. They may be far off.", "The DFT code relaxed the crystal again in r²SCAN, where its volume is 6.5% larger, its cell's proportions change by 7% and its atoms move by up to 0.10 Å. Linear response gave its harmonic phonons and their coupling to the electrons, on a mesh that stands for a supercell 12 Å wide. The electrons' smearing of 0.4 eV, with which the phonons were calculated, can hide a weak charge-density wave. For the sums over the Fermi surface, the phonons and their coupling were interpolated onto a much denser mesh.", "Coupling: λ = 0.30, with 0.32 states per eV per atom at r²SCAN's Fermi level. The phonons that couple have a logarithmic mean of 8.3 meV and a root mean square of 11.4 meV, so λ⟨ω²⟩ = 39 meV². That product goes inversely as the mass of the atoms that move, so it weighs light atoms most, and compares the strength of scattering only between crystals of like masses. The highest phonon is 23.2 meV.", "Phonons under 9.7 meV give half of λ. By wavevector, the 21% of the zone that couples most strongly gives half. The three lowest of the 9 branches give 50%. By the atoms that move, Sn gives 0.08 and Te gives 0.22.", "Transition: the isotropic Eliashberg equations give none down to 0.1 K with an assumed repulsion of μ* = 0.13, or even 0.10.", "The coupling makes the electrons 1 + λ = 1.30 times as heavy, and with that their heat capacity over the temperature is γ = 2.95 mJ/(mol K²) per formula unit. The bands alone give a plasma energy of E = 1.5 eV and a Fermi speed of v = 0.30 × 10⁶ m/s, in the mean over directions. With no isotropic transition, no gap, penetration depth or coherence length is given.", "With an eighth of the points on the mesh for the Fermi surface, λ comes out 4% lower. The full mesh's density of states is within 3% of the converged one. The phonons' own mesh wasn't refined. At q = (0.5, 0, 0) and q = (0.5, 0, 0.5) in the reciprocal axes of the cell that is given, where a distortion would double the primitive cell, the phonons are merely interpolated, so an instability there could be missed.", "The remaining notes are on the crystal's structure and ground state.", "The crystal's relaxation moved far from the starting structure.", "Another structure of this formula, one built by analogy with a form of SnS₂, in space group P6_3mc, lies 8 meV per atom below the crystal."], "on_the_method": {"known_error": "In our tests on 39 superconductors it gave 0.3 to 5.5 times the measured transition temperature, and typically 1.3 times, on 20 its λ was typically 1.5 times the value inferred from experiment, and a few metals that hardly superconduct, or don't, got transitions of up to 12 K. Those runs had passed the checks that this one failed."}}, "run_times": {"this_property": ["r²SCAN single point (3 atoms, 144 k-points): 3 s on 4 vCPUs (Intel Xeon).", "r²SCAN relaxation, 2 runs (3 atoms, 450 k-points): 11 s (8 steps) and 15 s (2 steps) on 4 vCPUs (Intel Xeon).", "r²SCAN relaxation (3 atoms, 2,560 k-points, 3 steps): 8 s on 16 vCPUs (Intel Xeon).", "r²SCAN DFPT electron–phonon coupling with its ground state, Boltzmann resistivity and Eliashberg equations (3 atoms, 486 k-points, 18-point q-mesh, 9,216-point fine k- and q-mesh): 9.9 min on 16 vCPUs (Intel Xeon).", "Together these used 2.7 vCPU-hours."]}}